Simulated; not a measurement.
{"formula": "Ag2Te2S", "space_group": "C2/m", "property": "electric field gradients and quadrupole couplings", "method": {"name": "r²SCAN+rVV10", "program": "dft", "known_error": "In our tests on 74 crystals, 83 quadrupole couplings of various elements lay typically 10% from the measured ones, and within 25% four times in five, though small ones can be far off."}, "notes": ["The gradients are for atoms at rest. Vzz is the tensor's principal value of largest size. A coupling is the size of eQVzz/h, for the isotope's tabulated quadrupole moment Q (Stone, IAEA, INDC(NDS)-0833, 2021). A site's number counts its element's sites in the structure's order.", "Spin–orbit coupling is left out, which can move the gradients at and beside Te. In our tests it moved some heavy elements' by next to nothing, and Bi's in Bi₂Se₃ by over half."], "structure": {"cell": {"a": 17.486, "b": 4.257, "c": 7.186, "beta": 90.81}, "sites": [["Ag", "4i", 0.0667, 0, 0.1145], ["Ag", "4i", 0.3352, 0, 0.3199], ["Te", "4i", 0.0525, 0, 0.6458], ["Te", "4i", 0.2753, 0, 0.6987], ["S", "4i", 0.3653, 0, 0.9591]], "relaxed_in": "r²SCAN+rVV10", "starting_structure": "a calculated one from the Alexandria database"}, "values": {"sites": {"Ag1": {"Vzz_1e21_V_per_m2": 13.9, "asymmetry": 0.17}, "Ag2": {"Vzz_1e21_V_per_m2": -0.73, "asymmetry": 0.49}, "Te1": {"Vzz_1e21_V_per_m2": 53.6, "asymmetry": 0.03}, "Te2": {"Vzz_1e21_V_per_m2": 65.6, "asymmetry": 0.18}, "S": {"Vzz_1e21_V_per_m2": 14.2, "asymmetry": 0.14, "Vzz_axis": "towards a neighbouring Te", "isotope": "33S", "quadrupole_coupling_size_MHz": 23.8, "highest_NQR_line_MHz": 11.9}}}, "ground_state": {"method": "r²SCAN+rVV10", "program": "dft", "energy_above_hull_meV_per_atom": 72, "magnetic_order": "none"}, "notes_on_the_results": {"notes": ["By Löwdin's projections, S's p orbital along the axis of Vzz holds 1.26 electrons, and the two across it 1.70 each on average. These counts move charge from anions to cations, so they compare only between sites with like neighbours, and to about 0.03 electron. In our tests such counts followed large changes of a gradient, but not always those of about 10%.", "At Ag1, Ag2, Te1 and Te2, a coarser mesh of k-points may change the gradient by up to a quarter, or by 0.04 × 10²¹ V/m² where it is small."]}, "run_times": {"this_property": ["r²SCAN+rVV10 single point with electric field gradients, 2 runs (10 atoms): 21 s (756 k-points) and 30 s (1,500 k-points) on 16 vCPUs (AMD EPYC).", "r²SCAN+rVV10 single point (10 atoms, 360 k-points): 17 s on 16 vCPUs (AMD EPYC).", "Together these used 18 vCPU-minutes."]}}